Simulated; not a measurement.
{"formula": "LiTlSnS2", "space_group": "C2/m", "property": "orbital make-up of the electronic states", "method": {"name": "r²SCAN+rVV10, with Löwdin's projections of the states", "program": "our DFT code", "known_error": "In our tests on 61 crystals, our DFT code and VASP agreed within 0.05 eV on a centre and 1 point on a share nine times in ten, but another choice of orbitals often changes a share by 10 to 60% of itself, and typically moves a centre by 0.1 eV, or by 0.3 for an early metal's d and 0.7 for a metal's p."}, "notes": ["Our DFT code projects the states on free atoms' orbitals, made orthogonal by Löwdin's method, and our own script averages over energy, so counts and shares are approximate.", "A shell's centre is the mean energy of the middle 80% of its filled states, over all its element's atoms, and its marks are the means around their 10% and 90% points. Its count includes its share of the bonds, so a formally empty shell has one too.", "Energies are from the valence-band top, and states are counted down to −17 eV. A shell may have gaps between its marks, so its centre is a mean and needn't be a level. Weight in a distant band can pull a mark far out, and the centre too.", "The shares of the highest filled and the lowest empty state are means over any states that are degenerate with them. Those within 0.3 eV can differ, since a flatter band nearby can outweigh that state.", "The rest of the states lies in shells that aren't named, such as most elements' outer s, or in no orbital, as between the atoms. Most metals' empty p shells aren't projected on, so their neighbours' counts and shares take in part of that weight.", "These states are calculated without spin–orbit coupling, which would split Sn 5p and Tl 6p.", "The remaining notes are on the crystal's structure and ground state.", "Without spin–orbit coupling, a narrow gap in r²SCAN+rVV10 of a compound of Sb, Te, Hg or Tl can be too wide as well as too narrow.", "With spin–orbit coupling a gap in r²SCAN+rVV10 is usually too narrow, so it needn't be nearer the real one than the gap without."], "values": {"filled_shells": {"Tl 6s": {"electrons_per_atom": 1.9, "centre_eV": -5.15, "lower_mark_eV": -6.9, "upper_mark_eV": -1.8}, "Tl 6p": {"electrons_per_atom": 1.0, "centre_eV": null, "lower_mark_eV": null, "upper_mark_eV": -1.5}, "Sn 5s": {"electrons_per_atom": 1.6, "centre_eV": -6.42, "lower_mark_eV": -11.0, "upper_mark_eV": -1.3}, "Sn 5p": {"electrons_per_atom": 2.0, "centre_eV": null, "lower_mark_eV": null, "upper_mark_eV": -1.4}, "S 3p": {"electrons_per_atom": 4.8, "centre_eV": -2.77, "lower_mark_eV": -5.5, "upper_mark_eV": -1.3}}, "shares_within_0.3_eV_of_the_valence_band_top_percent": {"S 3p": 45, "Sn 5p": 17, "Tl 6s": 16, "Sn 5s": 14, "Tl 6p": 4, "the rest": 3}, "shares_within_0.3_eV_of_the_conduction_band_bottom_percent": {"Tl 6p": 50, "Sn 5p": 25, "S 3p": 12, "Sn 5s": 4, "Tl 6s": 1, "the rest": 9}, "shares_of_the_highest_filled_state_percent": {"S 3p": 39, "Sn 5p": 23, "Tl 6s": 19, "Sn 5s": 12, "Tl 6p": 3, "the rest": 3}, "shares_of_the_lowest_empty_state_percent": {"Tl 6p": 54, "Sn 5p": 21, "S 3p": 10, "Sn 5s": 6, "the rest": 9}}, "structure": {"cell": {"a": 14.47, "b": 3.909, "c": 8.91, "beta": 103.89}, "sites": [["Li", "4i", 0.2023, 0, 0.4094], ["Tl", "4i", 0.1375, 0, 0.7508], ["Sn", "4i", 0.4403, 0, 0.8145], ["S", "4i", 0.1649, 0, 0.1305], ["S", "4i", 0.3707, 0, 0.5232]], "relaxed_in": "r²SCAN+rVV10", "starting_structure": "a calculated one from the Alexandria database"}, "ground_state": {"method": "r²SCAN+rVV10", "program": "our DFT code", "energy_above_hull_meV_per_atom": 59, "magnetic_order": "none"}, "repeats": [{"of": "the analysis of the shells", "report": ["Where the record gives no value, any figure that this repeat has for it isn't a value either.", "Our own script projected VASP's r²SCAN+rVV10 states of our DFT code's structure on free atoms' orbitals, made orthogonal by Löwdin's method, so counts and shares are approximate.", "Filled states per atom, of the shells that this analysis covers, with their centre, and in brackets their mean energies around the 10% and the 90% mark: Tl 6s, 1.8 electrons at −5.15 eV (−6.92 to −1.77); Tl 6p, 0.9 electrons at −4.48 eV (−12.41 to −1.50); Sn 5s, 1.6 electrons at −6.38 eV (−10.90 to −1.29); Sn 5p, 2.0 electrons at −4.38 eV (−12.26 to −1.41); S 3p, 4.8 electrons at −2.76 eV (−5.50 to −1.34).", "Energies are from the valence-band top, and states are counted down to −17 eV. A shell may have gaps between its marks, and a little weight in a distant band can pull either one far out."]}, {"of": "the analysis of the band edges", "report": ["Where the record gives no value, any figure that this repeat has for it isn't a value either.", "Our own script projected VASP's r²SCAN+rVV10 states of our DFT code's structure on free atoms' orbitals, made orthogonal by Löwdin's method, so counts and shares are approximate.", "States within 0.3 eV of the valence-band top: 45% S 3p, 17% Sn 5p, 17% Tl 6s, 14% Sn 5s, 4% Tl 6p and 3% in other orbitals. The highest filled state itself is 39% S 3p, 23% Sn 5p, 19% Tl 6s, 13% Sn 5s, 3% Tl 6p and 4% in other orbitals.", "States within 0.3 eV of the conduction-band bottom: 49% Tl 6p, 25% Sn 5p, 11% S 3p, 4% Sn 5s, 1% Tl 6s and 9% in other orbitals. The lowest empty state itself is 53% Tl 6p, 21% Sn 5p, 10% S 3p, 6% Sn 5s and 9% in other orbitals.", "The analysis covers only Tl 6s, Tl 6p, Sn 5s, Sn 5p and S 3p, so any other shell, such as the s of Li, counts among the other orbitals, however large its part."]}], "notes_on_the_results": {"notes": ["Part of Tl 6p lies far down, among the s bands, which pull its lower mark down to −12.5 eV, and can pull its centre too, which comes out at −4.51 eV, so neither is given as a value.", "Part of Sn 5p lies far down, among the s bands, which pull its lower mark down to −12.2 eV, and can pull its centre too, which comes out at −4.38 eV, so neither is given as a value."]}, "run_times": {"this_property": ["Our DFT code, r²SCAN+rVV10 single point with density of states (10 atoms, 256 k-points, 1,575-point k-mesh for the density of states): 59 s on 16 vCPUs (Intel Xeon)."]}}